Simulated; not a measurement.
{"material": "amorphous SiO₂/largely crystalline HfO₂ with an oxide layer of 50% Tm and 50% Zr", "family": "dipole layers between amorphous silica and largely crystalline hafnia", "design": {"dopant": "Tm", "codopant": "Zr", "share": 50}, "added_cations_1e14_per_cm2": {"Tm": 3.63, "Zr": 3.63}, "method": "Learned potentials made this structure. NEP89 quenched the two films, and PET-MAD relaxed them, and then, with every mass set to 25 u, melted the middle of the stack at 5000 K, held it at 3200 K for 4.5 ps, cooled it to 1400 K in 9 ps and then to 100 K, and relaxed it. r²SCAN in our DFT code at 500 eV (PAW, Γ point, dipole correction) then relaxed it for up to 12 steps, towards 0.12 eV/Å. Atoms tagged 0 stayed where the potentials put them, and those tagged 2 moved as one body. The undoped stacks' and crystalline oxides' values were calculated beforehand in our DFT code, with the same PAW files. A threshold shift is the vacuum step of a blank, which is the same stack with a layer of HfO₂, less this stack's. The learned potential is poor for open 4f shells, so it melted Lu in place of Tm, and only the DFT relaxation tells the two apart. There Tm is trivalent, with its 4f electrons held in the core, so their levels are left out of the gap.", "check_against_measurements": "This method missed its check: for six elements, differences between mean shifts were 0.32 V off, where 0.25 was allowed and predicting no change gives 0.44. That supports a large change's direction, and not its size. The other quantities are unchecked. No measured shift was compared for Tm. No measured shift was compared for Zr.", "limits": "There is no silicon channel, gate metal or fixed charge, and the layer was put at the interface by hand. The potentials have no explicit long-range electrostatics. PET-MAD's energies favour large dipoles more than r²SCAN's do, so it probably exaggerates differences between layers. The slab's free faces can set its gap. The melt's height is fixed by an assumed volume for each oxide, which the added thickness mostly repeats.", "note": "This is one small glass. Its step scatters from glass to glass by 0.6 to 1.2 V, depending on the layer, so only the mean of many is a prediction. A state's shares are as our DFT code divides it among the atoms, and another division would give other shares.", "caution": "Some of these results are doubtful; see the notes after them.", "zero_of_the_shifts": "The blank only adds HfO₂ to HfO₂, which should shift nothing, yet its vacuum step lies 0.26 ± 0.05 V from that of the stack with no layer, for an unknown cause. So the zero of these shifts is unsure by about that much, and those from the blank were mostly more negative than the measured ones. This layer's mean shift is negative from the blank and positive from the stack with no layer, so the calculation doesn't show which way it moves a threshold.", "threshold_shift_of_all_cells_V": {"mean": -0.135, "standard_error": 0.071, "cells": 128, "mean_from_the_stack_with_no_layer": 0.13}, "r2SCAN": {"vacuum_step_hafnia_less_silica_eV": -2.04, "slab_gap_eV": 4.17, "highest_filled_state_shares": {"O": 0.96, "Si": 0.01, "Hf": 0.01, "Zr": 0.01, "Tm": 0.01}, "lowest_empty_state_shares": {"O": 0.4, "Si": 0.0, "Hf": 0.6, "Zr": 0.0, "Tm": 0.0}, "threshold_shift_V": 0.112, "largest_force_left_eV_per_angstrom": 0.099, "dopants": {"Tm": {"effective_coordination_number": 5.69, "oxygen_bond_angstrom": 2.219, "share_of_its_oxygens_on_Si": 0.24, "share_of_its_oxygens_on_Hf": 0.71}, "Zr": {"effective_coordination_number": 5.29, "oxygen_bond_angstrom": 2.092, "share_of_its_oxygens_on_Si": 0.45, "share_of_its_oxygens_on_Hf": 0.5}}, "Si_O_Si_bridges": 41, "oxygens_on_one_Si": 14, "O_O_bonds": 0}, "structure_from_the_learned_potentials": {"cell_angstrom": [10.5, 10.5, 29.0], "elements": "O O O O Si O O Si Si Si O O Si O O O O Si Si O O O O O Si Si O Si O O O O O Si Si Si O Si Si Si Si O O O O O O Si O O O O O O O O O O Si Si Si O O Si O O Si O O O Si O O O O O Hf O O Hf O O O O Hf O O O O O O O Hf O Hf O Hf O O Hf O O Hf Hf Hf Hf O Hf Hf O O Hf O O Hf O O O O O O Hf Hf O Hf O O O O O Hf Hf Hf O O Hf O Hf O O Hf O O O Zr O Zr O O Zr O O Zr O O O O O O Tm O O Tm Tm Tm O", "tags": "1011010000011000100100010110010101111111100011011001010111101110100100012111122221221221111122111222111211122112121221212111211212122222122112221111111111111111111111", "positions_angstrom": [[0.567, 5.067, 10.217], [8.428, 9.501, 7.285], [1.309, 2.686, 9.434], [4.272, 7.703, 10.778], [6.46, 1.243, 5.809], [3.102, 1.129, 16.77], [7.334, 5.438, 5.526], [0.918, 10.482, 6.323], [5.293, 10.36, 8.054], [8.407, 6.592, 5.984], [3.147, 2.494, 5.892], [9.458, 8.592, 13.79], [7.891, 6.981, 10.43], [2.041, 4.934, 5.862], [6.105, 4.55, 7.776], [6.341, 0.931, 7.401], [5.386, 0.148, 9.634], [0.314, 2.493, 8.136], [7.405, 8.448, 7.981], [2.142, 9.322, 10.092], [0.814, 1.424, 7.046], [8.409, 8.034, 5.154], [5.873, 8.886, 7.592], [4.43, 5.221, 9.876], [0.693, 5.272, 6.73], [3.768, 8.876, 14.058], [2.514, 9.469, 15.019], [3.574, 0.929, 5.937], [9.287, 2.164, 8.529], [5.475, 2.784, 9.516], [3.861, 0.274, 7.413], [8.17, 0.766, 15.851], [2.281, 0.068, 5.425], [0.734, 9.361, 9.201], [4.899, 6.207, 11.042], [2.172, 0.515, 15.59], [0.611, 0.224, 15.931], [0.08, 6.302, 9.3], [9.273, 1.439, 10.001], [8.448, 7.374, 13.434], [2.86, 8.395, 11.241], [7.872, 6.982, 7.476], [10.147, 10.115, 5.374], [5.003, 0.852, 5.139], [5.586, 1.6, 11.817], [0.132, 7.904, 9.583], [0.218, 3.897, 7.395], [6.076, 1.487, 10.316], [1.975, 7.173, 11.839], [9.927, 5.966, 5.959], [1.153, 6.205, 7.958], [8.533, 7.394, 11.834], [7.592, 0.254, 5.148], [3.25, 9.376, 12.544], [3.555, 4.084, 7.903], [7.708, 1.236, 10.326], [7.37, 5.802, 16.04], [8.92, 5.886, 13.96], [0.766, 3.538, 10.76], [6.264, 4.364, 6.144], [8.569, 4.994, 15.298], [10.235, 0.068, 9.778], [8.952, 6.077, 9.58], [4.898, 4.13, 8.816], [5.044, 9.824, 14.31], [6.743, 2.852, 5.694], [3.355, 4.049, 6.277], [1.667, 3.904, 12.076], [0.94, 9.397, 7.527], [4.732, 4.597, 5.588], [8.635, 9.6, 5.676], [7.528, 8.332, 9.588], [4.562, 9.595, 22.046], [3.065, 9.465, 18.094], [8.137, 9.61, 18.107], [2.568, 1.62, 14.448], [9.763, 4.186, 18.546], [7.331, 0.849, 23.805], [2.033, 9.593, 21.84], [0.791, 2.595, 23.428], [7.331, 7.851, 23.817], [8.193, 7.94, 20.152], [7.33, 4.344, 23.812], [4.888, 4.349, 23.854], [1.833, 9.422, 19.687], [4.887, 7.843, 23.857], [4.566, 2.597, 22.041], [5.821, 1.012, 19.876], [5.838, 0.299, 16.843], [8.516, 4.231, 20.183], [3.236, 4.406, 20.164], [5.188, 2.347, 14.914], [6.036, 2.596, 23.434], [9.809, 9.595, 22.048], [5.652, 6.428, 15.253], [3.038, 6.248, 17.898], [4.546, 0.58, 18.273], [4.889, 0.848, 23.857], [7.282, 6.104, 21.856], [6.034, 9.595, 23.438], [2.839, 3.425, 17.799], [0.646, 4.276, 20.167], [7.044, 2.586, 19.689], [0.786, 6.096, 23.43], [1.939, 2.806, 19.595], [9.611, 8.048, 18.288], [4.765, 4.823, 16.15], [3.448, 7.846, 22.325], [6.03, 6.096, 23.438], [9.111, 8.423, 16.308], [9.969, 4.835, 16.173], [8.695, 7.847, 22.339], [2.831, 0.9, 19.936], [7.28, 9.597, 21.852], [7.312, 5.99, 19.786], [4.565, 6.098, 22.038], [10.143, 4.349, 23.859], [2.378, 4.548, 14.956], [2.084, 7.849, 23.804], [3.919, 7.3, 14.287], [9.811, 6.099, 22.044], [1.831, 6.038, 19.73], [7.164, 9.829, 19.817], [6.074, 4.3, 19.917], [3.451, 4.347, 22.322], [0.622, 7.667, 19.764], [6.984, 7.674, 14.13], [2.038, 2.598, 21.84], [5.432, 7.902, 16.5], [2.084, 4.343, 23.797], [4.295, 7.836, 18.212], [3.453, 0.846, 22.323], [8.699, 4.348, 22.337], [10.144, 0.847, 23.857], [9.813, 2.599, 22.045], [0.789, 9.593, 23.429], [5.411, 9.279, 19.054], [8.701, 0.847, 22.334], [2.084, 0.844, 23.793], [8.186, 2.715, 17.93], [1.352, 5.807, 16.283], [2.035, 6.102, 21.844], [10.142, 7.844, 23.861], [7.286, 2.602, 21.85], [2.349, 5.605, 13.04], [0.814, 7.672, 16.961], [6.858, 2.217, 16.184], [8.405, 0.942, 20.181], [5.467, 2.618, 17.853], [0.312, 8.626, 15.223], [0.758, 5.421, 18.138], [1.172, 6.831, 14.516], [3.542, 3.12, 15.876], [0.34, 2.407, 18.399], [0.176, 9.887, 18.718], [5.68, 6.523, 18.834], [9.962, 2.529, 11.069], [3.19, 7.765, 20.142], [6.513, 6.24, 10.888], [4.443, 1.109, 13.362], [7.942, 3.523, 15.085], [4.295, 5.559, 12.421], [7.132, 9.353, 15.907], [4.603, 4.602, 18.417], [9.596, 0.827, 17.546], [8.763, 6.111, 18.412]]}, "structure_after_r2SCAN": {"cell_angstrom": [10.5, 10.5, 29.0], "elements": "O O O O Si O O Si Si Si O O Si O O O O Si Si O O O O O Si Si O Si O O O O O Si Si Si O Si Si Si Si O O O O O O Si O O O O O O O O O O Si Si Si O O Si O O Si O O O Si O O O O O Hf O O Hf O O O O Hf O O O O O O O Hf O Hf O Hf O O Hf O O Hf Hf Hf Hf O Hf Hf O O Hf O O Hf O O O O O O Hf Hf O Hf O O O O O Hf Hf Hf O O Hf O Hf O O Hf O O O Zr O Zr O O Zr O O Zr O O O O O O Tm O O Tm Tm Tm O", "tags": "1011010000011000100100010110010101111111100011011001010111101110100100012111122221221221111122111222111211122112121221212111211212122222122112221111111111111111111111", "positions_angstrom": [[0.585, 5.086, 10.246], [8.428, 9.501, 7.285], [1.318, 2.697, 9.424], [4.348, 7.705, 10.725], [6.46, 1.243, 5.809], [3.145, 1.124, 16.701], [7.334, 5.438, 5.526], [0.918, 10.482, 6.323], [5.293, 10.36, 8.054], [8.407, 6.592, 5.984], [3.147, 2.494, 5.892], [9.524, 8.528, 13.694], [7.932, 6.93, 10.362], [2.041, 4.934, 5.862], [6.105, 4.55, 7.776], [6.341, 0.931, 7.401], [5.387, 0.153, 9.634], [0.314, 2.493, 8.136], [7.405, 8.448, 7.981], [2.189, 9.312, 10.062], [0.814, 1.424, 7.046], [8.409, 8.034, 5.154], [5.873, 8.886, 7.592], [4.412, 5.218, 9.868], [0.693, 5.272, 6.73], [3.858, 8.833, 14.012], [2.612, 9.454, 14.959], [3.574, 0.929, 5.937], [9.287, 2.164, 8.529], [5.48, 2.783, 9.505], [3.861, 0.274, 7.413], [8.211, 0.756, 15.752], [2.281, 0.068, 5.425], [0.755, 9.356, 9.199], [4.95, 6.201, 11.005], [2.23, 0.489, 15.518], [0.669, 0.195, 15.837], [0.108, 6.301, 9.295], [9.293, 1.432, 9.995], [8.533, 7.288, 13.355], [2.933, 8.385, 11.19], [7.872, 6.982, 7.476], [10.147, 10.115, 5.374], [5.003, 0.852, 5.139], [5.664, 1.63, 11.801], [0.155, 7.901, 9.593], [0.218, 3.897, 7.395], [6.108, 1.491, 10.287], [2.059, 7.163, 11.792], [9.927, 5.966, 5.959], [1.153, 6.205, 7.958], [8.616, 7.275, 11.761], [7.592, 0.254, 5.148], [3.35, 9.354, 12.499], [3.555, 4.084, 7.903], [7.73, 1.206, 10.304], [7.435, 5.716, 15.956], [9.018, 5.814, 13.895], [0.779, 3.543, 10.753], [6.264, 4.364, 6.144], [8.648, 4.921, 15.222], [10.27, 0.069, 9.784], [8.981, 6.042, 9.486], [4.898, 4.13, 8.816], [5.162, 9.752, 14.252], [6.743, 2.852, 5.694], [3.355, 4.049, 6.277], [1.722, 3.881, 12.046], [0.94, 9.397, 7.527], [4.732, 4.597, 5.588], [8.635, 9.6, 5.676], [7.559, 8.318, 9.583], [4.606, 9.623, 21.944], [3.124, 9.47, 17.997], [8.2, 9.616, 18.003], [2.61, 1.601, 14.381], [9.826, 4.199, 18.447], [7.375, 0.876, 23.703], [2.077, 9.621, 21.738], [0.835, 2.623, 23.326], [7.374, 7.879, 23.715], [8.258, 7.96, 20.064], [7.374, 4.372, 23.71], [4.931, 4.377, 23.752], [1.899, 9.438, 19.578], [4.931, 7.871, 23.755], [4.61, 2.625, 21.939], [5.89, 1.022, 19.795], [5.9, 0.29, 16.766], [8.581, 4.25, 20.085], [3.296, 4.427, 20.065], [5.232, 2.301, 14.84], [6.08, 2.624, 23.332], [9.853, 9.622, 21.946], [5.732, 6.376, 15.161], [3.107, 6.265, 17.792], [4.617, 0.59, 18.192], [4.933, 0.876, 23.755], [7.326, 6.132, 21.754], [6.078, 9.623, 23.336], [2.88, 3.449, 17.7], [0.708, 4.296, 20.072], [7.103, 2.598, 19.587], [0.829, 6.124, 23.328], [1.99, 2.826, 19.489], [9.678, 8.057, 18.185], [4.844, 4.781, 16.059], [3.492, 7.873, 22.223], [6.074, 6.124, 23.336], [9.163, 8.412, 16.206], [10.034, 4.781, 16.121], [8.739, 7.875, 22.237], [2.898, 0.923, 19.854], [7.324, 9.625, 21.75], [7.376, 6.012, 19.686], [4.609, 6.125, 21.936], [10.187, 4.377, 23.757], [2.446, 4.53, 14.888], [2.128, 7.877, 23.702], [3.971, 7.263, 14.259], [9.855, 6.127, 21.942], [1.895, 6.063, 19.631], [7.232, 9.842, 19.71], [6.148, 4.314, 19.813], [3.495, 4.375, 22.22], [0.69, 7.686, 19.662], [7.06, 7.577, 14.031], [2.081, 2.626, 21.738], [5.528, 7.852, 16.418], [2.128, 4.37, 23.695], [4.374, 7.854, 18.108], [3.496, 0.874, 22.221], [8.742, 4.376, 22.235], [10.188, 0.875, 23.755], [9.857, 2.627, 21.943], [0.833, 9.621, 23.327], [5.469, 9.296, 18.97], [8.745, 0.875, 22.232], [2.128, 0.871, 23.691], [8.242, 2.72, 17.824], [1.424, 5.788, 16.215], [2.078, 6.13, 21.742], [10.186, 7.872, 23.759], [7.33, 2.629, 21.748], [2.406, 5.59, 12.989], [0.865, 7.662, 16.866], [6.914, 2.21, 16.094], [8.473, 0.961, 20.072], [5.508, 2.61, 17.769], [0.366, 8.602, 15.126], [0.811, 5.454, 18.066], [1.233, 6.8, 14.448], [3.597, 3.098, 15.789], [0.394, 2.414, 18.312], [0.245, 9.897, 18.611], [5.726, 6.543, 18.779], [9.976, 2.532, 11.059], [3.252, 7.787, 20.044], [6.554, 6.187, 10.809], [4.484, 1.044, 13.284], [8.029, 3.455, 14.962], [4.375, 5.569, 12.402], [7.172, 9.348, 15.765], [4.665, 4.618, 18.32], [9.644, 0.831, 17.446], [8.819, 6.132, 18.316]]}, "notes_on_the_results": {"known_limit": "Where our DFT code holds a lanthanide's 4f shell in the core, it uses pslibrary's PAW files with an added f projector. That projector was set by agreement with VASP, so a repeat in VASP isn't wholly independent. "}, "run_times": ["melt and quench of 2 cells with the learned potential PET-MAD, 64 runs (166 atoms): 2,627 to 6,850 s each on 4 vCPUs (AMD EPYC, Intel Xeon).", "r²SCAN relaxation in our DFT code, 128 runs (166 atoms): 137 to 1,995 s each on 16 vCPUs (AMD EPYC, Intel Xeon).", "HSE06 single point in our DFT code, 4 runs (166 atoms): 693 to 1,357 s each on 16 vCPUs (AMD EPYC, Intel Xeon)."]}